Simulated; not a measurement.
{"formula": "Ta8CN7", "space_group": "Fm-3m", "property": "barrier to an atom's migration", "of": {"atom": "N", "mechanism": "interstitial", "path": "the easiest"}, "method": {"name": "a search for hops in the learned potential PET-MAD, which gave no path to be calculated in r²SCAN", "program": "UPET 0.3.1 and ASE 3.30", "known_error": "For self-interstitials in our tests, plain r²SCAN was within 0.06 eV of the measured barrier in four pure metals, and 0.8 eV above it in platinum."}, "notes": ["Within one search, any second potential only recalculates the energies, with no atom moved, and its figures aren't given here.", "The values leave out spin–orbit coupling."], "structure": {"cell": {"a": 8.817}, "sites": [["Ta", "8c", 0.25, 0.25, 0.25], ["Ta", "24e", 0.2426, 0, 0], ["C", "4a", 0, 0, 0], ["N", "4b", 0.5, 0.5, 0.5], ["N", "24d", 0, 0.25, 0.25]], "relaxed_in": "r²SCAN", "starting_structure": "an ordered model of a disordered alloy, made by putting other elements into a structure from the Materials Project or the Crystallography Open Database and relaxing it with the learned potential PET-OMat"}, "values": {"barrier_eV": null}, "ground_state": {"method": "r²SCAN", "program": "dft", "energy_above_hull_meV_per_atom": 325, "magnetic_order": "none"}, "notes_on_the_results": {"notes": ["No barrier is given, since the perfect crystal is unstable in the learned potential PET-MAD: relaxed from small random shifts, its atoms end up to 0.2 Å from their sites, and its energy falls by 40 meV per atom, which is too far for the search to follow hops between those sites. That rests on structures that the potential relaxed and DFT didn't."]}, "run_times": {"this_property": ["The learned potential PET-MAD, relaxations and nudged elastic bands for an interstitial's hops, unfinished (65 atoms): 21 s on 16 vCPUs (AMD EPYC)."]}}